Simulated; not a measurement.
{"formula": "RbAg2MnBr8", "space_group": "P-1", "property": "band gap", "method": {"name": "HSE06, without phonons or spin–orbit coupling", "program": "dft", "known_error": "We have no test on such magnets, and in our tests on 44 magnetic insulators of 3d metals HSE06 missed the measured gap by 0.7 eV on average."}, "notes": ["The least direct gap is taken within one spin.", "HSE06 can hold up moments and open a false gap in a compound that is really a metal, as many with one d electron or a mixed valence are.", "Coordinates of k are in the reciprocal axes of the conventional cell.", "The remaining notes are on the crystal's structure and ground state.", "r²SCAN+U+rVV10 can choose the wrong magnetic order, or give one to a crystal that really has none."], "caution": "The crystal's structure or ground state is in some doubt; see the notes after the results.", "values": {"band_gap_eV": 0.19, "gap_type": "between opposite spins", "valence_top_at": "zone-boundary point k = (0.5, 0, 0.5)", "conduction_bottom_at": "zone-boundary point k = (0.5, 0.5, 0.5)", "least_direct_gap_eV": 0.35, "least_direct_gap_at": "zone-boundary point k = (0.5, 0.5, 0.5)", "sizes_of_the_largest_moments_within_atomic_spheres_μB": {"Mn": 4.5, "Ag": 0.19}}, "structure": {"cell": {"a": 7.156, "b": 6.596, "c": 7.619, "alpha": 85.48, "beta": 82.27, "gamma": 84.48}, "sites": [["Rb", "1a", 0, 0, 0], ["Ag", "2i", 0.266, 0.556, 0.3875], ["Mn", "1f", 0.5, 0, 0.5], ["Br", "2i", 0.3448, 0.6946, 0.6806], ["Br", "2i", 0.1379, 0.4732, 0.1083], ["Br", "2i", 0.1548, 0.2173, 0.5375], ["Br", "2i", 0.4157, 0.8576, 0.2023]], "relaxed_in": "r²SCAN+U+rVV10 (U = 1.7 eV on Mn)", "starting_structure": "a calculated one from the Alexandria database"}, "ground_state": {"method": "r²SCAN+U+rVV10", "program": "dft", "energy_above_hull_meV_per_atom": 44, "band_gap_eV": 0.0, "magnetic_order": "ferromagnetic"}, "notes_on_the_results": {"notes": ["The valence top is in the minority spin, and the conduction bottom in the other.", "The remaining notes are on the crystal's structure and ground state.", "The crystal's relaxation moved far from the starting structure.", "The crystal comes out as a metal with its U, which suits insulators: a U favours moments, and an order of charges or orbitals that would open a gap can be missed."]}, "run_times": {"this_property": ["HSE06 single point with band energies, 3 runs (12 atoms, 48 k-points, spin-polarised): from 30 s (bands at 7 k-points) to 39 s (bands at 9 k-points) on 32 vCPUs (AMD EPYC), summing to 1.7 min.", "PBEsol+U single point, 2 runs (12 atoms, 8 k-points, spin-polarised): 4 to 6 s each on 4 vCPUs (AMD EPYC).", "PBEsol+U search for the lowest filling of the orbitals (12 atoms, 8 k-points, spin-polarised, light settings): 5 s on 4 vCPUs (AMD EPYC).", "Together these used 56 vCPU-minutes."]}}